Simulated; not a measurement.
{"material": "amorphous Si₅₀Al₄₀Ti₁₀ oxide", "nominal_atomic_percent": {"Al": 14.29, "O": 64.29, "Si": 17.86, "Ti": 3.57}, "how_its_cells_were_made": "The learned potential PET-MAD-S 1.6 cooled 6 melts of about 98 atoms (starting temperature 3800 to 4500 K) at 84 to 99 K/ps, with its pressure corrected to DFT's, to 45% of their starting temperature, and then to 300 K in a few ps. VASP, in r²SCAN+rVV10 without spin, then relaxed each glass's atoms and volume at 0 K. Springs kept the hot anions from pairing. So fast a quench leaves more disorder than a real glass has, and the composition may really crystallise or unmix.", "cell": "Number 2 of 6. One cell's values scatter about the glass's.", "atoms_in_the_cell": {"Al": 14, "O": 63, "Si": 18, "Ti": 3}, "structure": {"method": "A learned potential's quench, last relaxed in r²SCAN+rVV10 by our DFT code.", "cubic_cell_side_angstrom": 10.696, "positions_angstrom": {"Al": [[7.78, 5.25, 5.58], [7.9, 7.89, 3.85], [1.89, 4.28, 7.28], [3.97, 10.45, 1.6], [7.89, 3.89, 10.61], [1.97, 10.0, 6.61], [3.91, 7.46, 5.52], [1.09, 4.64, 1.91], [5.25, 9.45, 4.14], [3.03, 4.52, 4.27], [6.93, 8.0, 6.72], [3.67, 1.31, 7.73], [4.16, 3.64, 9.11], [6.49, 8.93, 1.34]], "O": [[6.94, 1.59, 4.62], [3.46, 2.84, 4.27], [5.24, 4.45, 8.03], [1.19, 1.82, 10.45], [9.48, 4.87, 5.52], [1.46, 8.18, 2.73], [1.49, 4.44, 5.49], [4.75, 0.38, 4.32], [3.65, 7.69, 9.16], [2.76, 8.25, 6.8], [10.24, 7.52, 0.97], [4.06, 6.68, 0.79], [0.4, 5.4, 3.34], [2.95, 10.04, 0.2], [8.44, 7.99, 5.66], [5.56, 8.66, 10.64], [1.08, 7.48, 8.83], [5.09, 0.9, 0.97], [9.65, 8.24, 3.53], [9.66, 5.94, 9.54], [7.1, 7.46, 2.19], [7.09, 6.18, 7.04], [10.53, 9.99, 1.83], [0.39, 3.04, 1.94], [5.14, 9.33, 2.38], [2.72, 5.76, 7.65], [2.64, 10.6, 2.77], [3.52, 8.68, 4.31], [3.77, 5.89, 4.94], [4.62, 1.92, 9.27], [1.04, 5.06, 0.2], [5.95, 6.27, 9.68], [4.05, 4.17, 0.08], [6.86, 2.52, 10.69], [2.86, 4.8, 2.41], [0.38, 6.9, 5.53], [9.07, 8.49, 8.67], [7.69, 4.51, 9.01], [0.49, 4.23, 8.29], [9.32, 0.51, 8.16], [2.78, 0.83, 6.01], [2.16, 0.19, 8.22], [7.87, 4.94, 1.35], [4.93, 2.07, 6.27], [7.49, 2.03, 7.08], [8.79, 0.8, 3.0], [7.53, 6.05, 3.97], [8.96, 0.25, 5.54], [7.96, 9.8, 1.14], [6.65, 4.0, 5.49], [5.46, 5.17, 2.32], [9.46, 1.25, 0.58], [1.18, 9.59, 4.89], [7.14, 10.11, 7.03], [6.51, 0.18, 9.46], [0.19, 9.77, 9.78], [9.73, 3.51, 10.4], [7.18, 9.63, 3.99], [5.63, 8.12, 5.42], [0.21, 9.45, 7.05], [6.05, 8.35, 8.16], [2.93, 3.01, 7.9], [4.59, 10.49, 7.65]], "Si": [[6.48, 2.5, 5.89], [2.2, 9.33, 3.6], [10.69, 4.71, 9.71], [10.02, 9.78, 8.41], [7.93, 0.39, 4.25], [0.18, 5.33, 4.92], [4.12, 5.16, 1.34], [6.49, 5.36, 8.43], [3.91, 1.51, 5.03], [5.8, 1.39, 10.33], [10.61, 2.36, 0.59], [9.12, 0.07, 1.59], [10.65, 8.43, 2.2], [5.94, 9.95, 8.25], [6.97, 5.78, 2.37], [4.83, 7.34, 10.18], [2.52, 7.25, 8.14], [8.24, 0.62, 6.98]], "Ti": [[1.72, 0.13, 9.98], [10.26, 7.56, 9.82], [10.3, 8.46, 5.45]]}}, "density": {"method": "The volume that VASP's r²SCAN+rVV10 gave after the learned potential's quench.", "known_error": "It was 4% from the measured density (root mean square) in 45 oxide glasses and dense films.", "g_per_cm3": 2.76}, "thermal_conductivity": {"method": "Calculated by the harmonic theory of Allen and Feldman, in r²SCAN+rVV10 without spin, by our plane-wave PAW DFT code. That relaxed the cell's atoms again at its volume, to 0.003 eV/Å, and found its force constants by perturbation theory, at 500 eV and Γ. They were interpolated to 4×4×4 wavevectors, with the long-ranged forces of the Born charges. A mode's diffusivity sums its couplings to the others by the heat flux, and we gave that sum's delta function a Gaussian's standard deviation of 1.5 meV, which is four spacings of the lower half of the modes. The modes have Bose–Einstein statistics, and the structure is frozen at every temperature. Anharmonicity, the long free paths of sound waves, any electrons' heat and a film's interfaces are left out.", "known_error": "It usually reads low, and it failed its check on films. For about 55 bulk oxide glasses at room temperature, it gave a median 0.8 of the measured value, and 0.65 to 1.1 for eight in ten. About a quarter of those were measured as diffusivities, which we multiplied by our own heat capacities. For 19 oxide and nitride films the median was 0.8 too, but that range was 0.5 to 1.6, and it predicted the changes between one laboratory's films no better than assuming none. In–Zn and In–Ga–Zn oxides read 0.45 to 0.75, and no oxide of Hf or Zr could be checked. Other temperatures are nearly unchecked, and the cold values can be much lower still, as Si₃N₄'s was at 100 K.", "at_300_k_w_per_m_k": 1.03, "along_x_y_and_z_at_300_k_w_per_m_k": [0.984, 1.04, 1.05], "by_temperature_w_per_m_k": {"100 K": 0.455, "150 K": 0.671, "200 K": 0.827, "250 K": 0.941, "300 K": 1.03, "400 K": 1.14, "500 K": 1.21, "600 K": 1.25}}, "dielectric_response": {"method": "Perturbation theory in r²SCAN+rVV10 by our DFT code, on a shifted 2×2×2 mesh, with the ions' part from the harmonic modes at Γ. One soft mode can dominate that part in a cell.", "known_error": "These weren't themselves checked against measurements. In 356 oxide cells both constants were a median 2% above those of a method in VASP, whose static constant erred by about 25% against measured oxides. That one was 1.6 to 1.8 times too high for five of nine films with much La or Zr, and only 0.4 to 0.6 of the four highest measured constants, those of Nb₂O₅, SrTa₂O₆, LaLuO₃ and a bismuth borate.", "electronic_dielectric_constant": 2.64, "static_dielectric_constant": 6.07, "mean_born_charges_e": {"Al": 2.87, "O": -1.74, "Si": 3.23, "Ti": 3.85}}, "run_times": ["r²SCAN+rVV10 relaxation, perturbation theory with a field and Allen–Feldman sums in our DFT code (98 atoms): 373 s on 16 vCPUs (AMD EPYC)."]}